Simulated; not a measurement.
{"formula": "WMoTe3Se", "space_group": "P-6m2", "property": "band gap under pressure", "method": {"name": "r²SCAN+rVV10, from cells of slightly less and more volume with the shape and atoms relaxed, at 0 K", "program": "dft", "known_error": "In our tests of r²SCAN on nine mostly stiff crystals without moments, the gap's dE/d ln V was on average 1.0 eV from the measured one and its dE/dP 7 meV per GPa, though a soft crystal's error per GPa can be many times that."}, "notes": ["Its molecules, chains or layers are only weakly bound to one another, so the modulus, and any slope per GPa, is rough.", "The remaining notes are on the crystal's structure and ground state.", "The ground state's two gaps alone don't show whether spin–orbit coupling has inverted the bands.", "With spin–orbit coupling a gap in r²SCAN+rVV10 is usually too narrow, unless the bands are inverted, so it needn't be nearer the real one than the gap without."], "caution": "Some of these results are doubtful; see the notes after them.", "structure": {"cell": {"a": 3.474, "c": 27.927}, "sites": [["W", "1a", 0, 0, 0], ["W", "1b", 0, 0, 0.5], ["Mo", "2h", "1/3", "2/3", 0.2433], ["Te", "2g", 0, 0, 0.1782], ["Te", "2g", 0, 0, 0.3085], ["Te", "2h", "1/3", "2/3", 0.4346], ["Se", "2h", "1/3", "2/3", 0.0576]], "relaxed_in": "r²SCAN+rVV10", "starting_structure": "a calculated one from the Alexandria database"}, "values": {"gap_slope_with_pressure_meV_per_GPa": 39.5, "gap_slope_with_log_volume_eV": -1.4, "least_direct_gap_slope_with_log_volume_eV": -1.4, "hydrostatic_bulk_modulus_GPa": 35.4}, "ground_state": {"method": "r²SCAN+rVV10", "program": "dft", "energy_above_hull_meV_per_atom": 34, "band_gap_eV": 0.42, "band_gap_with_spin_orbit_eV": 0.18, "magnetic_order": "none"}, "notes_on_the_results": {"notes": ["With 2% less and more volume (steps of 0.02 in ln V), and the shape and atoms relaxed, the pressure changes by +0.78 and −0.63 GPa, which is a bulk modulus of 35.4 GPa. Each 1% of volume changes a by 0.15% and c by 0.70%.", "The r²SCAN+rVV10 gap changes by +27 meV when squeezed and by −29 meV when stretched, so dE/d ln V is −1.40 eV and dE/dP is 39.5 meV per GPa.", "The gap stays direct, so the least direct gap has nearly the same slope.", "Spin–orbit coupling more than halves the gap in r²SCAN+rVV10, so these values, which leave it out, may be far off.", "The remaining notes are on the crystal's structure and ground state.", "In r²SCAN+rVV10, a gap as narrow as this crystal's is often half the real one, or less."]}, "run_times": {"this_property": ["r²SCAN+rVV10 relaxation in a fixed cell, 7 runs (12 atoms, 242 k-points): from 14 s (1 step) to 71 s (5 steps) on 16 vCPUs, summing to 3.3 min.", "r²SCAN+rVV10 single point with band energies, 3 runs (12 atoms, 162 k-points): from 8 s (bands at 32 k-points) to 16 s (bands at 33 k-points) on 16 vCPUs, summing to 35 s.", "Together these used 62 vCPU-minutes."]}}